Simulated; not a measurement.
{"formula": "RbK2Al3F12", "space_group": "R-3m", "property": "relaxed structure and formation energy", "method": {"name": "r²SCAN", "program": "dft", "known_error": "On oxides and halides in our tests, it missed measured formation enthalpies by 0.07 eV per atom and volumes by 1% on average. Its competing phases and elements may have used any of our builds. Put on one zero, their energies agreed within 0.13 meV per atom in nine of ten, but about one magnetic run in fifty ended in another state."}, "notes": ["A learned potential took the relaxation's first steps, and DFT finished it. No distortion of lower symmetry was looked for, except any that an order of spins or orbitals brings, so the crystal may be unstable against one.", "The hull is built from a list of measured and predicted phases of these elements, in the same method. Most of those were relaxed by a learned potential and then loosely by DFT, which in a few left the potential's cell as it was.", "A label such as F1 counts that element's sites, in the structure's order.", "The formation energy is relative to bcc Rb, bcc K, fcc Al and F₂ molecules.", "Our list of phases has no other structure of this formula, so none was compared.", "The gap of a halide in r²SCAN is typically 25 to 35% too narrow, by our tests."], "structure": {"cell": {"a": 7.041, "c": 17.874}, "sites": [["Rb", "3a", 0, 0, 0], ["K", "6c", 0, 0, 0.3732], ["Al", "9d", 0.5, 0, 0.5], ["F", "18h", 0.1253, 0.8747, 0.1508], ["F", "18h", 0.1385, 0.8615, 0.7377]], "relaxed_in": "r²SCAN", "before_relaxation": {"source": "a calculated one from the Alexandria database", "space_group": "R-3m", "cell": {"a": 7.157, "c": 18.253}, "sites": [["Rb", "3a", 0, 0, 0], ["K", "6c", 0, 0, 0.3702], ["Al", "9d", 0.5, 0, 0.5], ["F", "18h", 0.125, 0.875, 0.1521], ["F", "18h", 0.1409, 0.8591, 0.7382]]}}, "values": {"formation_energy_eV_per_atom": -3.621, "energy_above_hull_meV_per_atom": 32, "cohesive_energy_eV_per_atom": 4.94, "band_gap_eV": 7.63, "gap_is_direct": true, "least_direct_gap_eV": 7.63, "density_g_per_cm3": 3.07, "volume_Å3_per_atom": 14.21, "magnetic_order": "none", "dimensions_of_bonding": 3, "is_polar": false, "nearest_neighbours_Å": {"Al–F": 1.74, "K–F": 2.6, "Rb–F": 2.69}, "neighbours": {"Rb": "12 F (6 at 2.69 and 6 at 3.10 Å)", "K": "6 F (3 at 2.60 and 3 at 3.22 Å) [9 more F at 3.58 to 3.60 Å]", "Al": "6 F (2 at 1.74 and 4 at 1.85 Å) [AlF₆ octahedron]", "F1": "2 Al at 1.85 Å (143° apart), 1 Rb at 3.10 Å and 1 K at 3.22 Å", "F2": "1 Al at 1.74 Å, 1 K at 2.60 Å and 1 Rb at 2.69 Å"}, "shortest_distances_of_other_pairs_Å": {"Al–Al": 3.52, "Rb–Al": 3.61}, "lowest_mixture_of_other_formulas": [{"formula": "KAlF4", "space_group": "P2_1/m", "share_of_atoms": 0.667, "formation_energy_eV_per_atom": -3.653, "structure_is_from": "the Materials Project"}, {"formula": "RbAlF4", "space_group": "Pmmn", "share_of_atoms": 0.333, "formation_energy_eV_per_atom": -3.654, "structure_is_from": "the Materials Project"}], "energy_above_that_mixture_meV_per_atom": 32}, "notes_on_the_results": {"notes": ["Through its 6 F, Al shares corners with 4 Al (Al–F–Al 143°). That count leaves out Rb and K.", "No moments survive from a start with parallel spins.", "The band gap is direct, at Γ."]}, "run_times": {"relaxation_and_ground_state": ["The learned potential PET-MAD, first guess at the structure, which DFT may not use (18 atoms): 13 s on 4 vCPUs (AMD EPYC).", "r²SCAN single point, 2 runs (18 atoms): 17 s (50 k-points, spin-polarised) and 18 s (196 k-points) on 4 vCPUs (Intel Xeon).", "r²SCAN relaxation (18 atoms, 50 k-points, 5 steps): 22 s on 4 vCPUs (Intel Xeon).", "r²SCAN single point with band energies, 2 runs (18 atoms, 50 k-points): 11 s (bands at 3 k-points) and 18 s (bands at 32 k-points) on 4 vCPUs (Intel Xeon).", "Together these used 6.6 vCPU-minutes."]}}